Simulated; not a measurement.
{"series": "Loss of H from AlHₙ as a radical, in the gas", "what_changes": "the number of ligands, n", "about": "These values are gathered from the members' own records, and the series may have further members that aren't given here. A pair of members is compared in the methods that have both. The methods disagree on it if two put it in opposite orders, each by more than any stated margin, and it's otherwise too close to tell if one is within that margin. Signs are counted likewise. A percentage is null where the mean size is within the margin. Agreement between methods doesn't show that they're right.", "quantities": [{"quantity": "the reaction's enthalpy at 298 K, in kJ/mol", "methods_and_checks": ["Single points, in Gaussian bases, on PBE0-D3(BJ) structures, with shared vibrational and spin–orbit terms. CCSD(T) is in a triple-zeta basis, with MP2's correction to quadruple zeta. A member may never have been made. The check that follows covers only the members that are marked as within it. On 36 measured main-group bond enthalpies (nearly all to H, halogens or alkyls, and none of them to Ga or In), ωB97M-V is off by a mean of 10 kJ/mol (3.1%), and passes the marks that were set beforehand."], "members": [{"member": "AlH3", "ωB97M-V": 359.7, "PBE0-D3(BJ)": 333.3, "r²SCAN-D4": 337.1, "ωB97M(2)": 356.1, "CCSD(T)": 354.6}, {"member": "AlH2", "ωB97M-V": 192.3, "PBE0-D3(BJ)": 210.3, "r²SCAN-D4": 230.5, "ωB97M(2)": 198.2, "CCSD(T)": 200.2}, {"member": "AlH", "ωB97M-V": 306.5, "PBE0-D3(BJ)": 283.7, "r²SCAN-D4": 286.2, "ωB97M(2)": 302.7, "CCSD(T)": 300.5}], "agreement": {"margin": 4.0, "all methods": {"on_each_member's_sign": {"agree": 3, "disagree": 0}, "on_each_pair's_order": {"agree": 3, "disagree": 0}}, "PBE0-D3(BJ) against ωB97M-V": {"on_each_member's_sign": {"agree": 3, "disagree": 0}, "on_each_pair's_order": {"agree": 3, "disagree": 0}, "mean_difference": -10.4, "mean_absolute_difference_as_percent_of_the_mean_size": 7.8, "mean_absolute_difference_in_changes_between_members_as_percent_of_their_mean_size": 26.5}, "r²SCAN-D4 against ωB97M-V": {"on_each_member's_sign": {"agree": 3, "disagree": 0}, "on_each_pair's_order": {"agree": 3, "disagree": 0}, "mean_difference": -1.57, "mean_absolute_difference_as_percent_of_the_mean_size": 9.4, "mean_absolute_difference_in_changes_between_members_as_percent_of_their_mean_size": 36.3}, "ωB97M(2) against ωB97M-V": {"on_each_member's_sign": {"agree": 3, "disagree": 0}, "on_each_pair's_order": {"agree": 3, "disagree": 0}, "mean_difference": -0.5, "mean_absolute_difference_as_percent_of_the_mean_size": 1.5, "mean_absolute_difference_in_changes_between_members_as_percent_of_their_mean_size": 5.8}, "CCSD(T) against ωB97M-V": {"on_each_member's_sign": {"agree": 3, "disagree": 0}, "on_each_pair's_order": {"agree": 3, "disagree": 0}, "mean_difference": -1.07, "mean_absolute_difference_as_percent_of_the_mean_size": 2.2, "mean_absolute_difference_in_changes_between_members_as_percent_of_their_mean_size": 8.3}}}, {"quantity": "the length of the bond that breaks, in Å", "methods_and_checks": ["Relaxed in PBE0-D3(BJ), in the DFT code. On 33 measured gas-phase bond lengths, PBE0-D3(BJ) is off by a mean of 0.009 Å (0.5%), and passes the marks that were set beforehand."], "members": [{"member": "AlH3", "PBE0-D3(BJ)": 1.584}, {"member": "AlH2", "PBE0-D3(BJ)": 1.601}, {"member": "AlH", "PBE0-D3(BJ)": 1.665}]}]}